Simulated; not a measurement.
{"formula": "La2ScVO6", "space_group": "P2_1/c", "property": "lattice thermal conductivity", "of": {"temperature_K": 300}, "method": {"name": "the phonons' Boltzmann equation with three-phonon, four-phonon and isotope scattering but none by spins, and wave-like tunnelling between branches, on forces from r²SCAN+U", "program": "The DFT code, phono3py 4.13 and FourPhonon 1.3, with our own scripts for the force constants", "known_error": "Our test against measurement left out runs that failed such a check."}, "notes": ["The crystal is taken as perfectly ordered, and any mixing of its elements on one kind of site, as in a solid solution, would usually lower the conductivity, and greatly if their masses differ widely.", "The forces are those of the antiferromagnetic state that was calculated, at 0 K. Heat that the spins carry is left out, and so is their scattering of phonons. That scattering would lower the lattice's part, above all where the spins are disordered. In our test at 300 K, MnF₂, MnO and MnTe, and NiO and Fe₂O₃ with a U, came out at 0.7 to 1.4 times their measured conductivities, but Cr₂O₃ at 3.4 times.", "Wavevectors q are in the reciprocal axes of the conventional cell.", "The remaining notes are on the crystal's structure and ground state.", "In our tests on oxides, the gap in r²SCAN with a U missed measured ones by 0.5 eV on average, and was about as often too wide as too narrow.", "r²SCAN+U can choose the wrong magnetic order, or give one to a crystal that really has none."], "caution": "Some of these results are doubtful; see the notes after them.", "values": {"conductivity_W_per_m_K": null}, "structure": {"cell": {"a": 5.589, "b": 5.654, "c": 9.8, "beta": 124.58}, "sites": [["La", "4e", 0.2582, 0.0412, 0.7506], ["Sc", "2a", 0, 0, 0], ["V", "2d", 0.5, 0, 0.5], ["O", "4e", 0.1644, 0.0233, 0.2508], ["O", "4e", 0.2592, 0.7026, 0.0451], ["O", "4e", 0.3437, 0.2131, 0.0451]], "relaxed_in": "r²SCAN+U (U = 1 eV on V)", "starting_structure": "a calculated one from the Alexandria database"}, "ground_state": {"method": "r²SCAN+U", "program": "dft", "energy_above_hull_meV_per_atom": 5, "magnetic_order": "antiferromagnetic"}, "notes_on_the_results": {"notes": ["Those differ slightly, which adds to the error of any difference between the runs, and can by itself fail a check.", "The conductivity isn't settled, since the fitted force constants miss the cubic forces by 32.4%, where the limit is 25%. That is a failure of the fit, which in a magnet or a metal can come of the electrons changing their state as the atoms move.", "The solution itself came to 5.56 W/(m K), as a mean over directions. That and the figures below may be far off, and count as no values. The force constants were fitted to the forces in 70 randomly displaced supercells, with Born charges found by perturbation theory with PBEsol+U, on the crystal as relaxed in that, with a U of 2.4 eV on V.", "By direction, the solution came to 6.27 W/(m K) along a, 4.54 along b and 5.92 along c.", "The heat capacity is 2.63 MJ/(m³ K). In displacements as large as classical thermal motion's, the cubic forces are 15% of the harmonic ones. The strongest bonds set that figure, which says little of a loosely held atom. Over all the modes, most of which carry little heat, the phonons' widths are on average 2.2% of their frequencies. Four-phonon collisions make 3% of the scattering of those that carry the heat.", "Half of the heat is carried by phonons below 54 cm⁻¹, and nine tenths below 228, in a spectrum that reaches 689. Half is carried by free paths of over 65 nm, in modes that hold 0.39% of the heat capacity. Half is carried by phonons that are faster than 3.2 km/s, and half by those that live longer than 17 ps. These medians follow whichever modes still carry the heat, so more scattering can raise them.", "By frequency, in steps of 50 cm⁻¹ from zero, the shares of the heat are 30, 52, 5, 2, 4, 2 and 2%, with 4% above 350. By branch, counted from the lowest at each wavevector, the first 6 carry 25, 24, 29, 1, 2 and 1%, and the other 54 together 18%.", "These are the 8 modes with the largest shares of the heat on this mesh of 315 wavevectors, each with its number of equivalent wavevectors, its frequency, speed and lifetime, and their joint share: branch 3 at q = (1/9, 0, −1/5), ×2, 52 cm⁻¹, 6.5 km/s, 50 ps, 7.0%; branch 3 at q = (1/9, 0, 0), ×2, 54 cm⁻¹, 6.2 km/s, 45 ps, 6.1%; branch 3 at q = (0, 0, 1/5), ×2, 50 cm⁻¹, 5.8 km/s, 33 ps, 3.9%; branch 1 at q = (0, 0, 1/5), ×2, 31 cm⁻¹, 3.7 km/s, 77 ps, 3.7%; branch 3 at q = (1/9, 1/7, −1/5), ×4, 73 cm⁻¹, 5.5 km/s, 14 ps, 2.7%; branch 3 at q = (0, 1/7, 0), ×2, 50 cm⁻¹, 5.1 km/s, 21 ps, 2.3%; branch 3 at q = (0, 1/7, 1/5), ×4, 73 cm⁻¹, 5.0 km/s, 14 ps, 2.3%; branch 2 at q = (0, 0, 1/5), ×2, 32 cm⁻¹, 3.7 km/s, 42 ps, 2.1%. The modes nearest Γ also stand for the longer waves that the mesh misses, so their shares, and those of the lowest frequencies, depend on the mesh.", "It would be 3% higher without four-phonon scattering, the same with one isotope of each element, and the same by relaxation times, which treat every collision as resisting the flow. Tunnelling between modes gives 9% of it, or 0.50 W/(m K), which is left out of the shares of the heat above. Our own correction for the longest sound waves, which phono3py's mesh samples poorly, gives 19% of the conductivity. In grains of 100 nm, whose walls scatter every phonon, it is 3.43 W/(m K), or 62% as much. That includes 0.50 W/(m K) of tunnelling, which was calculated again with the walls' scattering added to the modes' widths. Of the heat in those grains, tunnelling aside, half is carried below 73 cm⁻¹ and nine tenths below 302, and the lowest three branches carry 64%. With tunnelling, the conductivity within such a grain is 3.71 W/(m K) along a, 3.20 along b and 3.40 along c. Tunnelling isn't calculated again for the mean values without four-phonon scattering and with one isotope of each element, but is held at 0.50 W/(m K).", "By the fitted force constants, the lowest optical mode at Γ is 89 cm⁻¹, with 92% of its kinetic energy on La; and the lowest mode of the waves that double the cell, at q = (0, 0, 1/2), is 71 cm⁻¹, moving the atoms mostly along a, with 72% of its kinetic energy on La and 14% on O. A mode can be low because its atoms are heavy, so these shares needn't show which atom is held most loosely.", "A separate calculation of its harmonic spectrum, by frozen waves, found no imaginary mode at its own wavevectors."]}, "run_times": {"this_property": ["Drawing of randomly displaced supercells: 2 s on 4 vCPUs (AMD EPYC).", "r²SCAN+U single point, 73 runs (spin-polarised): from 42 s (60 atoms, 2×2×2 k-mesh) to 7.3 min (100 atoms, 12 k-points) on 16 vCPUs (AMD EPYC), summing to 3.2 h.", "r²SCAN+U single point, with its SCF unconverged (80 atoms, 2×2×2 k-mesh, spin-polarised): 9.6 min on 16 vCPUs (AMD EPYC).", "r²SCAN+U single point (80 atoms, 2×2×2 k-mesh, spin-polarised): 35 min on 32 vCPUs (AMD EPYC).", "PBEsol+U single point, 4 runs (20 atoms, spin-polarised): from 12 s (24 k-points, light settings) to 30 s (36 k-points) on 4 vCPUs (AMD EPYC), summing to 76 s.", "PBEsol+U single point (20 atoms, 150 k-points, spin-polarised): 36 s on 16 vCPUs (AMD EPYC).", "PBEsol+U search for the lowest filling of the orbitals, 2 runs (20 atoms, 12 k-points, spin-polarised, light settings): 13 to 91 s each on 4 vCPUs (AMD EPYC).", "PBEsol+U relaxation (20 atoms, 36 k-points, spin-polarised, 6 steps): 19 s on 16 vCPUs (AMD EPYC).", "PBEsol+U single point with band energies, 2 runs (20 atoms, 150 k-points, spin-polarised): 31 s (bands at 82 k-points) and 45 s (bands at 143 k-points) on 16 vCPUs (AMD EPYC).", "PBEsol+U DFPT permittivity and Born charges with their ground state (20 atoms, 96 k-points, further k-points of its own for the field's response, spin-polarised): 6.8 min on 16 vCPUs (AMD EPYC).", "phono3py and FourPhonon, phonon Boltzmann transport with three-phonon scattering and randomly sampled four-phonon processes, after a fit of force constants to given forces (20 atoms, 315 three-phonon q-points): 5.1 min on 16 vCPUs (AMD EPYC).", "Together these used 77 vCPU-hours."]}}